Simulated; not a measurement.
{"series": "Core levels after adsorption of single atoms on bare CoSi₂(111), ending in a Si–Co–Si trilayer", "what_changes": "the element", "about": "These values are gathered from the members' own records, and the series may have further members that aren't given here. A pair of members is compared in the methods that have both. The methods disagree on it if two put it in opposite orders, each by more than any stated margin, and it's otherwise too close to tell if one is within that margin. Signs are counted likewise. A percentage is null where the mean size is within the margin. Agreement between methods doesn't show that they're right.", "quantities": [{"quantity": "shift from the substrate's own line, of a surface atom that the species has changed, in eV", "methods_and_checks": ["Plane-wave PAW DFT in VASP 6.6.1, as the difference of total energies with and without a core hole, corrected on a surface for the hole's periodic images. Each functional takes the same structure, which r²SCAN+rVV10 in our DFT code relaxed, mostly from a learned potential's proposal. Each element's binding energies are tied to one measured line, so the functionals' agreement on their size shows little, and it's their changes between members that test them. The runs have a frozen core, and on our test molecules r²SCAN's 2p shifts of Al, Si, P and S were on average 6 to 7% larger than all-electron PySCF's, by up to 0.6 eV, and some metals' were off by as large a share or more. A small shift whose initial- and final-state parts nearly cancel can be off by a larger one. A member with unlike atoms of an element gives the sort that its note names. Unless the quantity names an element, that atom can be of another element from one member to the next, as the one that binds comes first. Outside metals each face has its own zero, its vacuum level, so a change of binding energy between faces includes that of their potentials, and spectra wouldn't show it as it stands. Members can differ in their site and coverage, and their own records have the known errors."], "members": [{"member": "H", "note": "2p3/2 of surface Co bonded to H and 7 Si; its sort is unchecked against measurements", "r²SCAN": -0.13, "RPBE": -0.14, "PBEsol": -0.13}, {"member": "N", "note": "2p3/2 of surface Si bonded to 2 Co, and to N of the species; its sort is unchecked against measurements", "r²SCAN": -0.04, "RPBE": -0.07, "PBEsol": -0.01}, {"member": "O", "note": "2p3/2 of surface Si bonded to 2 Co and Si, and to O of the species; its sort is unchecked against measurements", "r²SCAN": -0.1, "RPBE": -0.13, "PBEsol": -0.07}, {"member": "F", "note": "2p3/2 of surface Si bonded to 3 Co and 3 Si, and to F of the species; its sort is unchecked against measurements", "r²SCAN": 0.35, "RPBE": 0.31, "PBEsol": 0.3}, {"member": "S", "note": "2p3/2 of surface Si bonded to 2 Co and 2 Si, and to S of the species; its sort is unchecked against measurements", "r²SCAN": -0.17, "RPBE": -0.17, "PBEsol": -0.12}, {"member": "Cl", "note": "2p3/2 of surface Co bonded to 7 Si, and to Cl of the species; its sort is unchecked against measurements", "r²SCAN": -0.33, "RPBE": -0.33, "PBEsol": -0.31}, {"member": "Br", "note": "2p3/2 of surface Co bonded to 7 Si, and to Br of the species; its sort is unchecked against measurements", "r²SCAN": -0.32, "RPBE": -0.33, "PBEsol": -0.3}], "agreement": {"margin": 0.1, "all methods": {"on_each_member's_sign": {"agree": 5, "disagree": 0, "too_close_to_tell": 2}, "on_each_pair's_order": {"agree": 14, "disagree": 0, "too_close_to_tell": 7}}, "RPBE against r²SCAN": {"on_each_member's_sign": {"agree": 5, "disagree": 0, "too_close_to_tell": 2}, "on_each_pair's_order": {"agree": 14, "disagree": 0, "too_close_to_tell": 7}, "mean_difference": -0.0171, "mean_absolute_difference_as_percent_of_the_mean_size": 8.3, "mean_absolute_difference_in_changes_between_members_as_percent_of_their_mean_size": 7.5}, "PBEsol against r²SCAN": {"on_each_member's_sign": {"agree": 5, "disagree": 0, "too_close_to_tell": 2}, "on_each_pair's_order": {"agree": 15, "disagree": 0, "too_close_to_tell": 6}, "mean_difference": 0.0143, "mean_absolute_difference_as_percent_of_the_mean_size": 13.9, "mean_absolute_difference_in_changes_between_members_as_percent_of_their_mean_size": 13.9}}}]}